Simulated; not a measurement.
{"formula": "HfNi2", "space_group": "Fd-3m", "property": "optical response and colour of a metal", "method": {"name": "r²SCAN", "program": "dft", "known_error": "In our tests on 21 metals, its reflectance near 633 nm missed the measured one by 4 percentage points in the median, but by 19 to 28 in copper, TiN and AuAl₂, and in an earlier test by 38 in VN."}, "notes": ["The spectrum is that of independent particles, without local fields or spin–orbit coupling. The free electrons' damping isn't calculated, but taken as 0.1 eV. The transitions between bands are smeared by 0.1 eV, and their lifetimes, which would smooth peaks and dips, are left out.", "A reflectance is a flat surface's at normal incidence, and the colour is that of its mirror reflection in daylight. They and ε are means over polarisations. The film is free-standing and has that mean ε, and the sunlight is AM1.5G. The sphere is far smaller than the wavelength, and a value for a range is a mean over photon energy. The dip is the lowest clear local minimum from 390 to 750 nm, and its place is only rough.", "The lowest plasmon is taken as the first energy at which ε₁ rises through zero with an ε₂ under 2, or under 5 if that zero is sharp. The strongest peak of energy loss can lie far higher. Over 8 eV ε₁ often grazes zero, so the plasmon can be many eV wide, and another zero could have counted. Its energy hasn't been tested against measurement."], "values": {"unscreened_plasma_energy_of_free_electrons_eV": 3.16, "lowest_plasmon_eV": 15.93, "interband_onset_eV": null, "reflectance_percent": {"450 nm": 53, "550 nm": 65, "633 nm": 70, "650 nm": 71}, "permittivity_at_633_nm": {"ε1": -15, "ε2": 29}, "dip_in_reflectance": {"wavelength_nm": 430, "reflectance_percent": 51}, "interband_ε2": {"0.5 eV": 61, "0.75 eV": 44, "1 eV": 47, "1.25 eV": 51, "1.5 eV": 62, "2 eV": 28, "3 eV": 15, "5 eV": 9.6}, "plasmonic_quality_−ε1/ε2_at_633_nm": 0.53, "colour_CIELAB": {"L*": 85, "a*": 0, "b*": 10, "C*": 10}, "sunlight_absorbed_by_an_opaque_piece_percent": 35, "daylight_through_a_10_nm_film_percent": 19, "absorption_of_a_small_sphere_in_water_um2_per_um3": {"400 to 700 nm": 14, "700 to 1350 nm": 2.4}, "mean_interband_ε2_from_800_to_2500_nm": 50}, "structure": {"origin_choice": 2, "cell": {"a": 6.864}, "sites": [["Hf", "8a", 0.125, 0.125, 0.125], ["Ni", "16d", 0.5, 0.5, 0.5]], "relaxed_in": "r²SCAN", "starting_structure": "a calculated one from the Materials Project"}, "ground_state": {"method": "r²SCAN", "program": "dft", "energy_above_hull_meV_per_atom": 42, "magnetic_order": "none"}, "notes_on_the_results": {"notes": ["The mean ε₁ first rises through zero at 0.56 eV, but with an ε₂ of 58 that is too damped to count as a plasmon. The lowest zero that is sharp, or has little loss, is the plasmon at 15.93 eV.", "Up to 8 eV, the mean ε₂ of the transitions between bands has local peaks of 63 at 1.5 eV and 9.6 at 5.0 eV. It is already over 1 at 0.3 eV, the lowest energy that is looked at, so no onset is given. A clear window, in which it stays under 1 just above the plasmon, is looked for only where the plasmon lies under 5 eV.", "Between 0.5 and 5 eV, a small sphere of it in water absorbs with its most prominent peak at 4.14 eV, where its cross-section for each volume is 63 μm² per μm³ and ε is −3.5 + 7.1i. The sphere's plasmon needs ε₁ near −3.5 and a small ε₂."]}, "run_times": {"this_property": ["r²SCAN single point with independent-particle optics (6 atoms, 9×9×9 k-mesh, 56 empty bands): 3.7 min on 4 vCPUs (AMD EPYC)."]}}